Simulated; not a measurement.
{"material": "amorphous SiO₂/largely crystalline HfO₂ with an oxide layer of 50% La and 50% Sm", "family": "dipole layers between amorphous silica and largely crystalline hafnia", "design": {"dopant": "La", "codopant": "Sm", "share": 50}, "added_cations_1e14_per_cm2": {"La": 3.63, "Sm": 3.63}, "method": "Learned potentials made this structure. NEP89 quenched the two films, and PET-MAD relaxed them, and then, with every mass set to 25 u, melted the middle of the stack at 5000 K, held it at 3200 K for 4.5 ps, cooled it to 1400 K in 9 ps and then to 100 K, and relaxed it. r²SCAN in our DFT code at 500 eV (PAW, Γ point, dipole correction) then relaxed it for up to 12 steps, towards 0.12 eV/Å. Atoms tagged 0 stayed where the potentials put them, and those tagged 2 moved as one body. The undoped stacks' and crystalline oxides' values were calculated beforehand in our DFT code, with the same PAW files. A threshold shift is the vacuum step of a blank, which is the same stack with a layer of HfO₂, less this stack's. The learned potential is poor for open 4f shells, so it melted Y in place of Sm, and only the DFT relaxation tells the two apart. There Sm is trivalent, with its 4f electrons held in the core, so their levels are left out of the gap.", "check_against_measurements": "This method missed its check: for six elements, differences between mean shifts were 0.32 V off, where 0.25 was allowed and predicting no change gives 0.44. That supports a large change's direction, and not its size. The other quantities are unchecked. No measured shift was compared for Sm.", "limits": "There is no silicon channel, gate metal or fixed charge, and the layer was put at the interface by hand. The potentials have no explicit long-range electrostatics. PET-MAD's energies favour large dipoles more than r²SCAN's do, so it probably exaggerates differences between layers. The slab's free faces can set its gap. The melt's height is fixed by an assumed volume for each oxide, which the added thickness mostly repeats.", "note": "This is one small glass. Its step scatters from glass to glass by 0.6 to 1.2 V, depending on the layer, so only the mean of many is a prediction. A state's shares are as our DFT code divides it among the atoms, and another division would give other shares.", "caution": "Some of these results are doubtful; see the notes after them.", "zero_of_the_shifts": "The blank only adds HfO₂ to HfO₂, which should shift nothing, yet its vacuum step lies 0.26 ± 0.05 V from that of the stack with no layer, for an unknown cause. So the zero of these shifts is unsure by about that much, and those from the blank were mostly more negative than the measured ones.", "threshold_shift_of_all_cells_V": {"mean": -0.546, "standard_error": 0.072, "cells": 128, "mean_from_the_stack_with_no_layer": -0.282}, "r2SCAN": {"vacuum_step_hafnia_less_silica_eV": -1.832, "slab_gap_eV": 3.929, "highest_filled_state_shares": {"O": 0.93, "Si": 0.03, "Hf": 0.01, "La": 0.03, "Sm": 0.01}, "lowest_empty_state_shares": {"O": 0.39, "Si": 0.0, "Hf": 0.61, "La": 0.0, "Sm": 0.0}, "threshold_shift_V": 0.866, "largest_force_left_eV_per_angstrom": 0.107, "dopants": {"La": {"effective_coordination_number": 5.76, "oxygen_bond_angstrom": 2.446, "share_of_its_oxygens_on_Si": 0.55, "share_of_its_oxygens_on_Hf": 0.45}, "Sm": {"effective_coordination_number": 5.53, "oxygen_bond_angstrom": 2.335, "share_of_its_oxygens_on_Si": 0.45, "share_of_its_oxygens_on_Hf": 0.55}}, "Si_O_Si_bridges": 42, "oxygens_on_one_Si": 12, "O_O_bonds": 0}, "HSE06_on_that_structure": {"vacuum_step_hafnia_less_silica_eV": -1.992, "slab_gap_eV": 4.942}, "structure_from_the_learned_potentials": {"cell_angstrom": [10.5, 10.5, 29.0], "elements": "O Si Si Si O O O Si O O O O O O O Si O O Si Si O O Si O O Si O O Si O Si O Si O Si O O O Si O O O O O Si Si O O O Si O O O O Si O O Si O O O O O Si O Si O Si Si Si O O O O Hf O O O Hf Hf O Hf O Hf Hf O O Hf O O O O Hf O O O O Hf Hf O O O Hf O O Hf O O O O Hf O Hf Hf O O Hf Hf Hf O O O O O O O O O Hf O O Hf Hf Hf Hf O O O O Hf O O O O La Sm O Sm O La La O O O O O O Sm O O La O Sm O", "tags": "00010101100101010011101101110001011110000001000010010101011110101100010112121211111222221212111212222222112122211212121121221211112122121122211111111111111111111111", "positions_angstrom": [[7.743, 0.365, 5.445], [9.655, 6.299, 8.063], [7.18, 1.645, 6.32], [8.182, 6.576, 10.738], [1.966, 5.513, 5.647], [2.862, 3.932, 9.65], [10.245, 7.582, 7.278], [2.68, 9.368, 10.15], [2.418, 0.479, 10.577], [6.762, 8.245, 5.25], [7.498, 1.3, 7.898], [10.239, 0.534, 10.634], [8.402, 5.485, 7.413], [6.206, 1.183, 12.476], [0.429, 5.288, 7.985], [9.386, 1.064, 11.895], [3.124, 0.401, 6.671], [3.268, 7.054, 7.409], [0.23, 1.367, 14.73], [1.785, 4.067, 10.857], [8.89, 7.204, 12.05], [9.973, 4.476, 5.693], [5.095, 7.379, 10.76], [4.624, 7.033, 12.23], [5.882, 6.712, 7.238], [8.461, 3.971, 12.126], [6.147, 9.14, 12.385], [7.034, 10.33, 10.066], [1.796, 0.036, 7.541], [5.55, 1.588, 6.12], [4.544, 6.226, 7.996], [1.848, 8.576, 11.286], [3.195, 3.532, 8.088], [9.172, 6.86, 9.479], [0.887, 3.988, 13.46], [8.525, 2.411, 11.628], [1.196, 5.517, 11.099], [1.057, 1.199, 8.436], [6.973, 10.341, 8.447], [4.412, 6.795, 5.111], [4.245, 4.676, 7.613], [9.366, 8.758, 5.259], [4.045, 2.17, 8.196], [6.725, 7.274, 10.495], [7.913, 9.271, 5.839], [8.308, 4.665, 6.016], [7.144, 5.593, 5.212], [2.264, 9.379, 8.586], [8.812, 7.843, 19.508], [2.872, 6.86, 5.831], [5.365, 10.351, 8.089], [4.55, 6.41, 9.578], [7.734, 9.245, 7.488], [4.25, 8.876, 10.402], [6.051, 6.814, 5.626], [2.117, 3.565, 12.476], [7.751, 3.126, 5.99], [6.846, 10.394, 11.688], [10.338, 1.222, 13.169], [9.936, 7.864, 14.376], [9.064, 3.798, 19.499], [1.903, 3.441, 7.076], [8.161, 4.938, 10.859], [0.908, 4.65, 6.552], [0.806, 2.803, 10.493], [5.881, 1.042, 14.118], [0.64, 10.018, 6.57], [0.274, 8.526, 6.079], [4.538, 0.976, 7.238], [1.06, 1.276, 10.05], [1.712, 7.989, 5.441], [8.393, 10.326, 12.256], [0.972, 4.043, 20.271], [2.337, 5.757, 22.068], [10.293, 2.197, 19.759], [10.31, 2.262, 21.861], [5.884, 7.479, 20.14], [2.338, 9.258, 22.071], [5.34, 2.178, 19.731], [5.004, 5.62, 19.734], [7.442, 6.741, 15.806], [10.005, 5.895, 19.727], [1.014, 0.464, 20.268], [3.803, 9.256, 23.468], [6.468, 0.514, 22.366], [7.583, 2.265, 22.069], [5.055, 5.763, 21.884], [6.468, 7.511, 22.367], [9.595, 0.879, 15.764], [5.098, 0.51, 23.841], [3.37, 9.006, 18.898], [7.914, 4.013, 23.885], [10.124, 9.341, 19.69], [6.622, 2.246, 18.15], [3.925, 0.732, 19.86], [7.58, 9.263, 22.071], [6.351, 9.259, 18.052], [3.803, 2.256, 23.468], [9.06, 2.262, 23.449], [10.352, 7.512, 23.816], [7.912, 0.514, 23.884], [10.308, 5.761, 21.861], [3.802, 5.757, 23.466], [5.055, 9.262, 21.885], [0.86, 7.544, 20.13], [2.444, 0.42, 18.576], [2.655, 7.506, 23.885], [8.101, 3.948, 16.379], [2.655, 4.007, 23.884], [5.098, 7.508, 23.842], [1.223, 0.507, 22.349], [5.795, 2.476, 14.877], [2.164, 7.468, 18.188], [1.223, 4.007, 22.346], [8.718, 5.885, 18.104], [2.655, 0.506, 23.889], [7.518, 4.108, 18.236], [9.06, 5.761, 23.449], [2.194, 4.149, 18.537], [3.134, 6.006, 19.261], [10.354, 4.008, 23.817], [9.197, 0.597, 19.045], [10.351, 0.511, 23.817], [5.098, 4.01, 23.842], [6.148, 5.657, 18.073], [5.056, 2.264, 21.885], [0.958, 9.395, 18.088], [1.064, 7.235, 16.456], [5.181, 9.391, 19.711], [8.724, 8.888, 16.854], [2.338, 2.255, 22.07], [2.842, 6.151, 15.356], [1.222, 7.508, 22.346], [9.059, 9.261, 23.449], [7.473, 7.556, 17.752], [7.582, 5.762, 22.07], [9.95, 4.189, 12.782], [6.33, 4.03, 20.234], [7.913, 7.511, 23.883], [6.468, 4.012, 22.367], [10.308, 9.261, 21.861], [4.349, 0.504, 14.193], [1.262, 2.256, 18.384], [6.382, 0.465, 20.292], [7.759, 8.304, 13.967], [0.676, 7.119, 12.479], [4.02, 3.65, 19.226], [6.385, 4.614, 15.03], [4.277, 4.944, 14.803], [3.362, 2.405, 15.334], [3.725, 9.063, 13.008], [7.47, 4.41, 13.289], [1.116, 5.412, 14.194], [2.379, 7.67, 14.052], [1.511, 0.435, 15.043], [3.51, 1.245, 17.203], [0.77, 5.657, 18.271], [0.292, 9.179, 15.864], [3.603, 7.183, 16.841], [6.895, 0.04, 14.94], [9.825, 5.696, 15.952], [2.374, 4.418, 16.594], [7.744, 0.44, 17.018], [0.76, 2.943, 14.748]]}, "structure_after_r2SCAN": {"cell_angstrom": [10.5, 10.5, 29.0], "elements": "O Si Si Si O O O Si O O O O O O O Si O O Si Si O O Si O O Si O O Si O Si O Si O Si O O O Si O O O O O Si Si O O O Si O O O O Si O O Si O O O O O Si O Si O Si Si Si O O O O Hf O O O Hf Hf O Hf O Hf Hf O O Hf O O O O Hf O O O O Hf Hf O O O Hf O O Hf O O O O Hf O Hf Hf O O Hf Hf Hf O O O O O O O O O Hf O O Hf Hf Hf Hf O O O O Hf O O O O La Sm O Sm O La La O O O O O O Sm O O La O Sm O", "tags": "00010101100101010011101101110001011110000001000010010101011110101100010112121211111222221212111212222222112122211212121121221211112122121122211111111111111111111111", "positions_angstrom": [[7.743, 0.365, 5.445], [9.655, 6.299, 8.063], [7.18, 1.645, 6.32], [8.194, 6.522, 10.745], [1.966, 5.513, 5.647], [2.898, 3.896, 9.645], [10.245, 7.582, 7.278], [2.737, 9.388, 10.128], [2.478, 0.499, 10.557], [6.762, 8.245, 5.25], [7.498, 1.3, 7.898], [10.282, 0.478, 10.596], [8.402, 5.485, 7.413], [6.342, 1.11, 12.509], [0.429, 5.288, 7.985], [9.452, 1.01, 11.868], [3.124, 0.401, 6.671], [3.268, 7.054, 7.409], [0.519, 1.265, 14.605], [1.813, 4.005, 10.819], [8.901, 7.169, 12.049], [9.973, 4.476, 5.693], [5.079, 7.359, 10.773], [4.527, 7.044, 12.225], [5.882, 6.712, 7.238], [8.566, 3.935, 12.154], [6.221, 9.068, 12.398], [7.058, 10.292, 10.066], [1.796, 0.036, 7.541], [5.55, 1.588, 6.12], [4.544, 6.226, 7.996], [1.904, 8.613, 11.268], [3.195, 3.532, 8.088], [9.164, 6.853, 9.483], [1.032, 3.922, 13.421], [8.614, 2.377, 11.653], [1.204, 5.443, 11.03], [1.057, 1.199, 8.436], [6.973, 10.341, 8.447], [4.412, 6.795, 5.111], [4.245, 4.676, 7.613], [9.366, 8.758, 5.259], [4.045, 2.17, 8.196], [6.71, 7.163, 10.548], [7.913, 9.271, 5.839], [8.308, 4.665, 6.016], [7.144, 5.593, 5.212], [2.264, 9.379, 8.586], [9.245, 7.68, 19.596], [2.872, 6.86, 5.831], [5.365, 10.351, 8.089], [4.533, 6.412, 9.577], [7.734, 9.245, 7.488], [4.302, 8.885, 10.387], [6.051, 6.814, 5.626], [2.217, 3.5, 12.394], [7.751, 3.126, 5.99], [6.929, 10.315, 11.691], [10.446, 1.168, 13.108], [10.054, 7.654, 14.413], [9.503, 3.673, 19.504], [1.903, 3.441, 7.076], [8.257, 4.887, 10.876], [0.908, 4.65, 6.552], [0.806, 2.767, 10.48], [6.142, 0.932, 14.166], [0.64, 10.018, 6.57], [0.274, 8.526, 6.079], [4.538, 0.976, 7.238], [1.091, 1.25, 10.039], [1.712, 7.989, 5.441], [8.487, 10.248, 12.22], [1.464, 3.797, 20.264], [2.771, 5.591, 22.03], [10.726, 2.066, 19.737], [10.744, 2.096, 21.823], [6.327, 7.304, 20.043], [2.772, 9.092, 22.033], [5.732, 2.026, 19.711], [5.401, 5.439, 19.679], [7.681, 6.69, 15.857], [10.361, 5.811, 19.73], [1.443, 0.303, 20.226], [4.238, 9.09, 23.43], [6.902, 0.347, 22.328], [8.017, 2.098, 22.031], [5.49, 5.596, 21.846], [6.902, 7.345, 22.329], [10.031, 0.7, 15.734], [5.533, 0.344, 23.803], [3.772, 8.844, 18.852], [8.348, 3.847, 23.847], [10.55, 9.205, 19.627], [7.013, 2.117, 18.153], [4.33, 0.578, 19.793], [8.015, 9.097, 22.033], [6.693, 9.14, 18.018], [4.238, 2.09, 23.43], [9.494, 2.096, 23.411], [10.787, 7.346, 23.778], [8.346, 0.348, 23.846], [10.743, 5.595, 21.823], [4.236, 5.59, 23.428], [5.489, 9.096, 21.847], [1.296, 7.419, 20.101], [2.839, 0.265, 18.522], [3.09, 7.34, 23.846], [8.498, 3.79, 16.392], [3.09, 3.841, 23.846], [5.533, 7.342, 23.803], [1.658, 0.341, 22.311], [6.038, 2.359, 14.934], [2.551, 7.308, 18.166], [1.658, 3.84, 22.308], [9.041, 5.766, 18.128], [3.089, 0.34, 23.851], [7.934, 3.955, 18.252], [9.494, 5.594, 23.411], [2.577, 3.998, 18.502], [3.542, 5.851, 19.206], [10.788, 3.842, 23.779], [9.617, 0.461, 19.056], [10.785, 0.345, 23.779], [5.533, 3.844, 23.804], [6.472, 5.395, 17.991], [5.49, 2.097, 21.847], [1.379, 9.245, 18.017], [1.373, 6.992, 16.488], [5.564, 9.236, 19.678], [9.152, 8.712, 16.998], [2.772, 2.089, 22.032], [3.052, 6.062, 15.294], [1.657, 7.342, 22.308], [9.493, 9.095, 23.411], [7.834, 7.454, 17.79], [8.017, 5.596, 22.031], [10.055, 4.161, 12.841], [6.747, 3.875, 20.211], [8.348, 7.345, 23.845], [6.902, 3.846, 22.329], [10.743, 9.095, 21.823], [4.64, 0.346, 14.308], [1.639, 2.107, 18.319], [6.785, 0.305, 20.255], [7.889, 8.218, 13.978], [0.741, 7.073, 12.416], [4.425, 3.498, 19.171], [6.558, 4.568, 15.173], [4.423, 4.807, 14.669], [3.587, 2.328, 15.245], [3.757, 9.148, 13.001], [7.579, 4.386, 13.317], [1.352, 5.337, 14.133], [2.425, 7.784, 14.188], [1.87, 0.383, 14.691], [3.811, 1.103, 17.106], [1.137, 5.483, 18.331], [0.783, 8.993, 15.696], [3.931, 7.049, 16.746], [7.237, -0.042, 14.896], [10.059, 5.594, 15.912], [2.678, 4.316, 16.553], [8.137, 0.339, 17.035], [0.973, 2.861, 14.692]]}, "notes_on_the_results": {"known_limit": "Where our DFT code holds a lanthanide's 4f shell in the core, it uses pslibrary's PAW files with an added f projector. That projector was set by agreement with VASP, so a repeat in VASP isn't wholly independent. "}, "run_times": ["melt and quench of 2 cells with the learned potential PET-MAD, 64 runs (164 atoms): 2,513 to 6,662 s each on 4 vCPUs (AMD EPYC, Intel Xeon).", "r²SCAN relaxation in our DFT code, 128 runs (164 atoms): 166 to 1,082 s each on 16 vCPUs (AMD EPYC, Intel Xeon).", "HSE06 single point in our DFT code, 4 runs (164 atoms): 564 to 1,004 s each on 16 vCPUs (AMD EPYC, Intel Xeon)."]}